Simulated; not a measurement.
{"formula": "Cr2PaSbO8", "space_group": "I-4m2", "property": "magnetic ground state among collinear orders", "method": {"name": "r²SCAN+U (U = 1 eV on Cr)", "program": "dft", "known_error": "On oxides and halides with a U in our tests, it told rightly whether a magnet has a net moment or is an antiferromagnet in 158 of 184, missed measured ordered moments by 0.3 μB on average, and gave an order to 10 of 11 that really have none."}, "notes": ["The moments are spins alone, and a site's is that within a sphere whose radius is about 0.4 of its atom's shortest bond.", "A label such as Cr1 counts that element's sites, in the structure's order.", "The values with spin–orbit coupling rest on a further run, with no atom moved and the spins started along c. All the others leave it out.", "Few compounds of Pa have been made, so a missing competing phase is likelier than usual."], "caution": "Some of these results are doubtful; see the notes after them.", "structure": {"cell": {"a": 7.04, "c": 6.468}, "sites": [["Cr", "2a", 0, 0, 0], ["Cr", "2c", 0, 0.5, 0.25], ["Pa", "2b", 0, 0, 0.5], ["Sb", "2d", 0, 0.5, 0.75], ["O", "8i", 0.18, 0, 0.1907], ["O", "8i", 0.3126, 0, 0.5692]], "relaxed_in": "r²SCAN+U (U = 1 eV on Cr)", "starting_structure": "a calculated one from the Alexandria database"}, "values": {"magnetic_order": "ferromagnetic", "kind_of_order_is_decided_in_this_method": false, "net_moment_μB_per_formula_unit": 4.0, "magnetisation_T": 0.29, "site_moments_μB": {"Cr1": 1.52, "Cr2": 1.51, "Pa": 0.1}, "with_spin_orbit": {"sizes_of_spin_moments_μB": {"Cr": 1.51}, "net_spin_moment_μB_per_formula_unit": 3.99}, "without_it_on_the_same_k_points": {"sizes_of_spin_moments_μB": {"Cr": 1.51}, "net_spin_moment_μB_per_formula_unit": 4.0}, "list_of_orders": [{"order": "parallel spins", "energy_meV_per_magnetic_atom": 0}, {"order": "spins opposed in half of the Cr1–Cr2 pairs at 3.87 Å and all of the Cr2–Cr2 pairs at 5.94 Å", "energy_meV_per_magnetic_atom": 0.5}, {"order": "spins opposed in half of the Cr1–Cr2 pairs at 3.87 Å and none of the Cr2–Cr2 pairs at 5.94 Å", "energy_meV_per_magnetic_atom": 0.9}, {"order": "spins opposed in all of the Cr1–Cr2 pairs at 3.87 Å and none of the Cr2–Cr2 pairs at 5.94 Å", "energy_meV_per_magnetic_atom": 1.4}]}, "ground_state": {"method": "r²SCAN+U", "program": "dft", "energy_above_hull_meV_per_atom": 324}, "notes_on_the_results": {"notes": ["By their coarse meshes of k-points, the list's energies can be several meV off.", "The magnetic order is undecided, since the lowest states are too close to rank with confidence. One of them has opposed spins and no net moment, and the values are for another.", "This is the lowest state found from 13 collinear starts. The list's distances and energies, per Cr, are from rougher runs with fewer k-points, on the structure relaxed from parallel spins. With the full k-points, and relaxed only where that promised a gain, the best other state lies 0.5 meV per Cr higher. The gap depends on the order: in r²SCAN+U and on the same k-points, another state, with opposed spins and no net moment, has a gap that is 0.20 eV wider. In the rougher runs, an opposed order at +2.7 meV per Cr has a gap in r²SCAN+U that is 0.47 eV wider than parallel spins'. The list leaves out further states, from +1.3 up.", "The electrons with a U may settle in several states, and this is the lowest that a search found in this cell.", "In our tests on oxides of tetravalent or pentavalent Cr, so narrow a gap in r²SCAN with a U was typically a quarter of HSE06's. So it may be several times too narrow, though the only one that we could set against measurement was too wide."]}}